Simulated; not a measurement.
{"title": "On bare amorphous HfO₂, one Hf atom takes 3 HCOO", "sort": "removal by an acid", "process": "A model of a step in thermal atomic layer etching. Materials and reagents are varied systematically, so this pair needn't be a known or workable etch.", "surface": "bare amorphous HfO₂. The reacting atom is one of the top Hf atoms, chosen for its low coordination. It starts with 5 O as neighbours.", "notation": "Each energy is that of its equation's right side less the left, so it's negative where energy is released. What isn't in square brackets is a gas.", "series": [{"series": "On oxides, a metal atom takes 3 HCOO", "what_changes": "the surface", "here": "bare amorphous HfO₂"}, {"series": "On bare amorphous HfO₂, one Hf atom takes 3 of an anionic ligand", "what_changes": "the ligand", "here": "HCOO"}, {"series": "On bare amorphous HfO₂, one Hf atom takes one HCOO after another", "what_changes": "their number", "here": 3}], "method": {"slab": "The slab was cut from a glass that the learned potential PET-MAD-S 1.6 quenched from the melt, and that r²SCAN+rVV10 relaxed to zero stress. Its lower part is held, and carries three split water molecules. That potential placed the water, and annealed the slab, and r²SCAN+rVV10 then chose among several forms. For this record DFT relaxed all but the 49 held atoms of the slab's 93 (Hf₂₈H₆O₅₉), in a periodic cell of 11.05 by 10.82 Å at 92° (1.19 nm²) that is 30 Å high.", "dft": "Plane-wave PAW DFT in our DFT code, with a cutoff of 570 eV (around which the plane waves fade out), the Γ point alone, Gaussian smearing of 0.02 eV and a dipole correction. Each gas is one molecule in a box, at the same cutoff. Structures were converged on r²SCAN+rVV10's own forces, to 0.03 eV/Å unless a doubt says otherwise, by our optimiser, in which a learned potential only chooses the next point. Each energy is then a single point with a search for lower electronic states, magnetic ones included. The values in HSE06-D3(BJ), rev-vdW-DF2, RPBE and ωB97M-V are such single points on r²SCAN+rVV10's structures, and not those methods' own minima or saddles. RPBE has no dispersion term, so can put a state that dispersion binds, as it does a large adsorbed molecule, far too high.", "search": "Each changed surface was searched with the potential PET-MAD-S 1.6, learned from r²SCAN without spin, with D3(BJ) added, in 432 to 528 relaxations from random starts, short hot dynamics, ligands placed anew, hops of anions and hops of protons. Only forms in which every ligand is whole and bonded to the reacting atom, and no other metal atom has moved by over 1.6 Å, were counted. Those counts include a deeper search, from new starts and with more moves of anions, for the surface with 2 HCOO on its Hf atom and 2 H on its O atoms and the surface with 3 HCOO on its Hf atom and 3 H on its O atoms. For the surface with 3 HCOO on its Hf atom and 3 H on its O atoms, DFT also relaxed a form that was found from another start, or on the matching slab of Zr. More starts were then made from these states' forms and their relatives' (with other ligands, or more or fewer, on this slab or a like one), and most were first relaxed and ranked with a second learned potential. Such a start led DFT to the given form of [the surface with 3 HCOO on its Hf atom and 3 H on its O atoms]. This record's counts and times leave out that ranking, and the starts that weren't kept. Molecules' shapes and spins were searched with the learned potential OrbMol-v2. DFT relaxed the lowest one or few of each, and its own lowest is given. A lower form may exist."}, "known_errors": ["This sort missed our check against whether acetylacetone etches oxide powders continuously, a little or not at all, which tests only an order. Over 9 cases, the energy of an atom's whole removal from one flat face in r²SCAN+rVV10 put 7 of 20 like pairs (35%) in the measured order, where the mark was 75% and chance gives 50%. So these energies alone don't tell which oxides an acid etches. No other acid was tested. Split afterwards, 4 of 6 pairs of one valence were right, but only 3 of the other 14. The likely reason is that these energies lack the entropy of the gas that is used up, and so favour a metal that takes more ligands.", "A search with twice the effort and another seed led DFT to a form of one of the changed surfaces over 0.1 eV lower in 11 of 46 repeated cases (by up to 1.33 eV). Those repeats were made without any deeper search. On halides, slabs with 1.5 to 2.1 times the atoms changed 12 cases' energies by 0.076 eV on average (2.1% of their mean size), and by at most 0.22. VASP, on the same structures and where it found the same total moments, changed 26 cases' energies by 0.035 eV on average (1.3% of their mean size), and by at most 0.18. A finer k-mesh changed 24 cases' energies by 0.007 eV on average (0.2% of their mean size), and by at most 0.08.", "With two or more ligands on the atom, one search alone can miss a far lower form. ", "Molecules and crystals passed our check of the changes between like cases, against measured or tabulated enthalpies, which include the vibrations that these energies lack. r²SCAN+rVV10's mean errors, with their shares of the enthalpies' mean size, were 0.17 eV (5%) for 19 sublimations of halides, 0.10 eV (9%) for 13 gaseous dimers and adducts, 0.31 eV (33%) for 9 gas reactions that each exchange two to four F for Cl (half of it from InF₃ alone) and 0.33 eV (35%) for 4 reactions that form gaseous acetylacetonates. In the first two groups its values mostly lie above the enthalpies. On r²SCAN+rVV10's structures the four shares were 4, 8, 50 and 52% in HSE06-D3(BJ); 11, 10, 39 and 46% in rev-vdW-DF2; 43, 42, 41 and 53% in RPBE; 4, 5, 35 and 24% in ωB97M-V.", "Energies are electronic ones, extrapolated to no smearing, with no zero-point, thermal or entropy terms and no spin–orbit coupling. They hold for this slab and coverage, and the slab's size wasn't varied for this case.", "These are differences between minima. No barrier was calculated, nor any decomposition of the ligands, and each gas is the one written molecule, though some would condense or form larger ones."], "doubts": ["This is one patch of 1.2 nm² of one glass, whose sites differ from each other and from other patches'."], "values": [{"quantity": "energy to take up the last ligand from its acid", "definition": "[the surface with 2 HCOO on its Hf atom and 2 H on its O atoms] + HCOOH → [the surface with 3 HCOO on its Hf atom and 3 H on its O atoms]", "eV": {"r²SCAN+rVV10": -1.36, "HSE06-D3(BJ)": -1.22, "rev-vdW-DF2": -1.04, "RPBE": -0.02, "ωB97M-V": -1.33}, "agreement": "The 4 methods with dispersion agree on the sign, and span 0.32 eV, or 24% of r²SCAN+rVV10's value."}], "notes": ["In the search for the surface with 2 HCOO on its Hf atom and 2 H on its O atoms, the learned potential met a form 0.45 eV below its own lowest, in which a ligand was no longer bonded to the reacting atom, and which DFT didn't calculate. That form was passed over, so the state may be metastable.", "In the search for the surface with 3 HCOO on its Hf atom and 3 H on its O atoms, the learned potential met a form 0.41 eV below the given one, in which a ligand was no longer bonded to the reacting atom, and which DFT didn't calculate. That form was passed over, so the state may be metastable.", "With 3 HCOO, 1 of the surface's own O has changed site. That state's energy includes this, on which the methods can differ much."], "states": {"about": "All of these are r²SCAN+rVV10's, unless a key names another method. An atom's number is its place in the cell, and a bonded neighbour is any atom within about 1.3 times the sum of the covalent radii. A slab's gap and edges are those of the whole thin slab at its k-points, surface states and underside included, so they aren't the material's own. The dipole is the whole cell's, and is positive where its positive end is on top. Numbers differ from state to state. Positions are those of the reacting atom, its ligands and their bonded neighbours, or of the atoms around a vacancy, with the vacuum along +z.", "each": [{"state": "the starting surface", "formula": "Hf₂₈H₆O₅₉", "bonded_neighbours_Å": {"Hf84": "O68 2.01, O83 2.01, O54 2.02, O81 2.06, O78 2.22"}, "bonds_that_tie_it_to_the_surface_Å": {"Hf84": [2.01, 2.01, 2.02, 2.06, 2.22]}, "bader_charges_e": {"Hf84": 2.67}, "gap_eV": {"r²SCAN+rVV10": 4.29, "HSE06-D3(BJ)": 5.35}, "band_edges_from_the_vacuum_eV": {"r²SCAN+rVV10": {"highest_filled": -7.09, "lowest_empty": -2.8}, "HSE06-D3(BJ)": {"highest_filled": -7.79, "lowest_empty": -2.43}}, "dipole_e_Å": -0.37, "positions_Å": "O54 0.50 6.81 13.90; O68 3.05 8.14 14.26; O78 0.85 4.96 15.83; O81 3.36 5.31 15.56; O83 0.99 8.44 15.93; Hf84 1.97 6.80 15.29"}, {"state": "the surface with 2 HCOO on its Hf atom and 2 H on its O atoms", "formula": "Hf₂₈C₂H₁₀O₆₃", "other_starts_relaxed_by_dft_lie_higher_by_eV": [0.05, 0.25, 0.27], "bonded_neighbours_Å": {"Hf84": "O81 1.94, O78 2.08, O68 2.08, O101 2.15, O96 2.29, O83 2.36, O54 2.56", "H98": "O82 0.96", "H103": "O83 0.96"}, "bonds_that_tie_it_to_the_surface_Å": {"Hf84": [1.94, 2.08, 2.08, 2.36, 2.56]}, "ligands'_bonds_to_metal_atoms_Å": ["HCOO: O94–Hf79 2.14, O96–Hf84 2.29", "HCOO: O99–Hf71 2.20, O101–Hf84 2.15"], "rise_from_its_starting_place_Å": 0.29, "bader_charges_e": {"Hf84": 2.75, "O94": -1.28, "O96": -1.26, "O99": -1.3, "O101": -1.28, "sum over the ligands": -1.49}, "gap_eV": {"r²SCAN+rVV10": 4.4, "HSE06-D3(BJ)": 5.5}, "dipole_e_Å": 0.15}, {"state": "the surface with 3 HCOO on its Hf atom and 3 H on its O atoms", "formula": "Hf₂₈C₃H₁₂O₆₅", "other_starts_relaxed_by_dft_lie_higher_by_eV": [0.31, 0.43, 0.47, 0.67, 0.74], "bonded_neighbours_Å": {"Hf84": "O81 1.93, O68 2.07, O78 2.14, O107 2.17, O103 2.24, O54 2.31, O97 2.40", "H94": "O72 0.99", "H95": "O83 0.96", "H96": "O82 0.97"}, "bonds_that_tie_it_to_the_surface_Å": {"Hf84": [1.93, 2.07, 2.14, 2.31]}, "ligands'_bonds_to_metal_atoms_Å": ["HCOO: O97–Hf64 2.43, O97–Hf69 2.33, O97–Hf84 2.40, O99–Hf69 2.85", "HCOO: O101–Hf71 2.16, O103–Hf84 2.24", "HCOO: O105–Hf55 2.25, O107–Hf84 2.17"], "rise_from_its_starting_place_Å": 0.17, "bader_charges_e": {"Hf84": 2.73, "O97": -1.32, "O99": -1.21, "O101": -1.31, "O103": -1.29, "O105": -1.28, "O107": -1.26, "sum over the ligands": -2.28}, "gap_eV": {"r²SCAN+rVV10": 4.41, "HSE06-D3(BJ)": 5.54}, "band_edges_from_the_vacuum_eV": {"r²SCAN+rVV10": {"highest_filled": -6.45, "lowest_empty": -2.03}, "HSE06-D3(BJ)": {"highest_filled": -7.15, "lowest_empty": -1.61}}, "dipole_e_Å": 0.07, "positions_Å": "O54 0.45 6.91 14.01; Hf55 5.02 4.26 15.95; Hf64 2.33 10.16 14.65; O68 2.88 8.17 14.17; Hf69 -0.91 8.52 14.72; Hf71 7.47 6.53 15.27; O72 4.67 2.71 17.41; O78 1.00 4.96 15.69; O81 3.60 5.39 15.02; O82 2.99 10.91 16.66; O83 2.07 2.89 17.16; Hf84 2.24 6.69 15.46; H94 3.71 2.80 17.64; H95 1.57 3.51 17.70; H96 2.31 11.42 17.11; O97 1.01 8.67 16.04; C98 0.56 8.86 17.29; O99 -0.61 8.79 17.54; H100 1.36 9.08 18.02; O101 5.86 7.77 15.99; C102 4.93 8.18 16.73; O103 3.71 7.94 16.60; H104 5.21 8.83 17.57; O105 4.07 5.21 17.75; C106 3.06 5.76 18.23; O107 2.12 6.31 17.60; H108 2.97 5.77 19.33"}, {"state": "HCOOH", "formula": "CH₂O₂", "bonded_neighbours_Å": {"H1": "O2 0.97"}, "bader_charges_e": {"H1": 0.59, "O4": -1.21}}]}, "run_times": ["r²SCAN+rVV10 relaxation in our DFT code, with the learned potential PET-MAD choosing the steps, 12 runs (93 to 108 atoms): 36 to 134 s each on 16 vCPUs (AMD EPYC, AMD EPYC 9755, Intel Xeon).", "r²SCAN+rVV10 single point in our DFT code, with a search for lower electronic states, 12 runs (93 to 108 atoms): 109 to 260 s each on 16 vCPUs (AMD EPYC, AMD EPYC 9755).", "search for low forms with the learned potential PET-MAD and D3(BJ), 7 runs (96 to 108 atoms): 760 to 4,165 s each on 16 vCPUs (AMD EPYC, Intel Xeon).", "search for low forms with the learned potential PET-MAD and D3(BJ) (93 atoms): 1,671 s on 32 vCPUs (AMD EPYC).", "rev-vdW-DF2 single point in our DFT code, with a search for lower electronic states, 3 runs (93 to 108 atoms): 45 to 122 s each on 16 vCPUs (AMD EPYC, AMD EPYC 9755).", "RPBE single point in our DFT code, with a search for lower electronic states, 3 runs (93 to 108 atoms): 38 to 84 s each on 16 vCPUs (AMD EPYC, Intel Xeon 6975P-C).", "HSE06-D3(BJ) single point in our DFT code, with a search for lower electronic states (93 atoms): 17 s on one H200.", "ωB97M-V single point in our DFT code, with a search for lower electronic states (93 atoms): 49 s on one H200.", "HSE06-D3(BJ) single point in our DFT code, with a search for lower electronic states, 2 runs (103 to 108 atoms): 20 s each on one H100.", "ωB97M-V single point in our DFT code, with a search for lower electronic states, 2 runs (103 to 108 atoms): 51 to 57 s each on one H100.", "search for a molecule's low forms with the learned potential OrbMol-v2 (5 atoms): 11 s on 8 vCPUs (AMD EPYC).", "r²SCAN+rVV10 relaxation of a molecule in our DFT code, with the learned potential OrbMol-v2 choosing the steps (5 atoms): 16 s on 16 vCPUs (AMD EPYC).", "r²SCAN+rVV10 single point of a molecule in our DFT code, with a search for lower electronic states (5 atoms): 40 s on 8 vCPUs (AMD EPYC).", "rev-vdW-DF2 single point of a molecule in our DFT code, with a search for lower electronic states (5 atoms): 21 s on 8 vCPUs (AMD EPYC).", "RPBE single point of a molecule in our DFT code, with a search for lower electronic states (5 atoms): 13 s on 8 vCPUs (AMD EPYC).", "HSE06-D3(BJ) single point of a molecule in our DFT code, with a search for lower electronic states (5 atoms): 28 s on 8 vCPUs (AMD EPYC).", "ωB97M-V single point of a molecule in our DFT code, with a search for lower electronic states (5 atoms): 72 s on 8 vCPUs (AMD EPYC)."]}